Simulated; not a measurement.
{"formula": "NbWFe4", "space_group": "F-43m", "property": "optical response and colour of a metal", "method": {"name": "r²SCAN", "program": "dft", "known_error": "In our tests on 21 metals, its reflectance near 633 nm missed the measured one by 4 percentage points in the median, but by 19 to 28 in copper, TiN and AuAl₂, and in an earlier test by 38 in VN."}, "notes": ["The spectrum is that of independent particles, without local fields or spin–orbit coupling. The free electrons' damping isn't calculated, but taken as 0.1 eV. The transitions between bands are smeared by 0.1 eV, and their lifetimes, which would smooth peaks and dips, are left out.", "A reflectance is a flat surface's at normal incidence, and the colour is that of its mirror reflection in daylight. They and ε are means over polarisations. The film is free-standing and has that mean ε, and the sunlight is AM1.5G. The sphere is far smaller than the wavelength, and a value for a range is a mean over photon energy.", "These are the figures of the magnetic order that is given, and can change much with that order. The plasma energy and colour can be far off if the moments are false.", "The lowest plasmon is taken as the first energy at which ε₁ rises through zero with an ε₂ under 2, or under 5 if that zero is sharp. The strongest peak of energy loss can lie far higher. Over 8 eV ε₁ often grazes zero, so the plasmon can be many eV wide, and another zero could have counted. Its energy hasn't been tested against measurement.", "The remaining notes are on the crystal's structure and ground state.", "r²SCAN puts the magnetic metals Cr, Fe and Co too low in energy beside many of their compounds, so one that has been made can seem unstable, most of all where that element is among its competing phases.", "r²SCAN can give a metal moments that are too large, or that the real one lacks, and can choose the wrong order."], "structure": {"cell": {"a": 6.824}, "sites": [["Nb", "4a", 0, 0, 0], ["W", "4c", 0.25, 0.25, 0.25], ["Fe", "16e", 0.6247, 0.6247, 0.6247]], "relaxed_in": "r²SCAN", "starting_structure": "a calculated one from the Alexandria database"}, "values": {"unscreened_plasma_energy_of_free_electrons_eV": 3.5, "lowest_plasmon_eV": 20.67, "interband_onset_eV": null, "reflectance_percent": {"450 nm": 58, "550 nm": 60, "633 nm": 60, "650 nm": 59}, "permittivity_at_633_nm": {"ε1": 3.7, "ε2": 33}, "interband_ε2": {"0.5 eV": 84, "0.75 eV": 66, "1 eV": 54, "1.25 eV": 40, "1.5 eV": 31, "2 eV": 32, "3 eV": 19, "5 eV": 12}, "colour_CIELAB": {"L*": 82, "a*": -1, "b*": 2, "C*": 2}, "sunlight_absorbed_by_an_opaque_piece_percent": 38, "daylight_through_a_10_nm_film_percent": 14, "absorption_of_a_small_sphere_in_water_um2_per_um3": {"400 to 700 nm": 10, "700 to 1350 nm": 3.9}, "mean_interband_ε2_from_800_to_2500_nm": 54}, "ground_state": {"method": "r²SCAN", "program": "dft", "energy_above_hull_meV_per_atom": 81, "magnetic_order": "ferromagnetic"}, "notes_on_the_results": {"notes": ["The mean ε₁ first rises through zero at 0.37 eV, but with an ε₂ of 95 that is too damped to count as a plasmon. The lowest zero that is sharp, or has little loss, is the plasmon at 20.67 eV.", "Up to 8 eV, the mean ε₂ of the transitions between bands has a local peak of 87 at 0.6 eV. It is already over 1 at 0.3 eV, the lowest energy that is looked at, so no onset is given. A clear window, in which it stays under 1 just above the plasmon, is looked for only where the plasmon lies under 5 eV.", "The absorption of a small sphere of it in water has no strong, clear peak between 0.5 and 5 eV, but rises to 39 μm² per μm³ by 5 eV. The sphere's plasmon needs ε₁ near −3.5 and a small ε₂."]}, "run_times": {"this_property": ["r²SCAN single point with independent-particle optics (6 atoms, 10×10×10 k-mesh, 109 bands, k·p interpolation between the k-points, spin-polarised): 2.0 min on 4 vCPUs (Intel Xeon)."]}}